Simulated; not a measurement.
{"material": "amorphous SiO₂/largely crystalline HfO₂ with an oxide layer of 50% W and 50% Zr", "family": "dipole layers between amorphous silica and largely crystalline hafnia", "design": {"dopant": "W", "codopant": "Zr", "share": 50}, "added_cations_1e14_per_cm2": {"W": 3.63, "Zr": 3.63}, "method": "Learned potentials made this structure. NEP89 quenched the two films, and PET-MAD relaxed them, and then, with every mass set to 25 u, melted the middle of the stack at 5000 K, held it at 3200 K for 4.5 ps, cooled it to 1400 K in 9 ps and then to 100 K, and relaxed it. r²SCAN at 500 eV (PAW, Γ point, dipole correction) then relaxed it for up to 12 steps, towards 0.12 eV/Å. Atoms tagged 0 stayed where the potentials put them, and those tagged 2 moved as one body. The undoped stacks' and crystalline oxides' values were calculated beforehand in the DFT code, with the same PAW files. A threshold shift is the vacuum step of a blank, which is the same stack with a layer of HfO₂, less this stack's.", "check_against_measurements": "This method missed its check: for six elements, differences between mean shifts were 0.32 V off, where 0.25 was allowed and predicting no change gives 0.44. That supports a large change's direction, and not its size. The other quantities are unchecked. No measured shift was compared for W. No measured shift was compared for Zr.", "limits": "There is no silicon channel, gate metal or fixed charge, and the layer was put at the interface by hand. The potentials have no explicit long-range electrostatics. PET-MAD's energies favour large dipoles more than r²SCAN's do, so it probably exaggerates differences between layers. The slab's free faces can set its gap. The melt's height is fixed by an assumed volume for each oxide, which the added thickness mostly repeats.", "note": "This is one small glass. Its step scatters from glass to glass by 0.6 to 1.2 V, depending on the layer, so only the mean of many is a prediction. A state's shares are as the DFT code divides it among the atoms, and another division would give other shares.", "zero_of_the_shifts": "The blank only adds HfO₂ to HfO₂, which should shift nothing, yet its vacuum step lies 0.26 ± 0.05 V from that of the stack with no layer, for an unknown cause. So the zero of these shifts is unsure by about that much, and those from the blank were mostly more negative than the measured ones. This layer's mean shift is negative from the blank and positive from the stack with no layer, so the calculation doesn't show which way it moves a threshold.", "threshold_shift_of_all_cells_V": {"mean": -0.053, "standard_error": 0.065, "cells": 128, "mean_from_the_stack_with_no_layer": 0.211}, "r2SCAN": {"vacuum_step_hafnia_less_silica_eV": -1.147, "slab_gap_eV": 3.538, "highest_filled_state_shares": {"O": 0.94, "Si": 0.0, "Hf": 0.05, "W": 0.0, "Zr": 0.01}, "lowest_empty_state_shares": {"O": 0.39, "Si": 0.0, "Hf": 0.06, "W": 0.54, "Zr": 0.01}, "threshold_shift_V": -0.235, "largest_force_left_eV_per_angstrom": 0.102, "dopants": {"W": {"effective_coordination_number": 4.14, "oxygen_bond_angstrom": 1.792, "share_of_its_oxygens_on_Si": 0.06, "share_of_its_oxygens_on_Hf": 0.5}, "Zr": {"effective_coordination_number": 5.74, "oxygen_bond_angstrom": 2.102, "share_of_its_oxygens_on_Si": 0.14, "share_of_its_oxygens_on_Hf": 0.55}}, "Si_O_Si_bridges": 46, "oxygens_on_one_Si": 4, "O_O_bonds": 0}, "structure_from_the_learned_potentials": {"cell_angstrom": [10.5, 10.5, 30.0], "elements": "O O O O O O O O Si O Si O O O Si O Si O O Si O Si O O Si Si Si O O O Si O O O Si O Si O O O Si O O O O O O O O Si Si Si Si O Si O O O O Si O O Si O Si O Si O O O Si Si Hf O O Hf Hf O O O O Hf O O O O O Hf O Hf O O O O Hf O O Hf O Hf O Hf O O O O O O Hf O O O O Hf Hf Hf O Hf O O Hf O O O Hf O Hf O O O Hf Hf O O Hf O Hf O O O Hf O Hf O W O Zr W O O O O O O Zr W O Zr O O O O O O O O O W O Zr O O", "tags": "0010101011011011001010000001111001010101011010001010001011110011101010112121222212122121111211212112121222112222121121221121221221221121111212111111111111111111111111111111", "positions_angstrom": [[5.346, 7.885, 5.502], [6.791, 5.822, 5.902], [7.808, 8.731, 11.97], [0.037, 2.566, 6.718], [6.474, 6.432, 12.025], [3.437, 4.273, 8.136], [8.912, 5.529, 12.216], [1.665, 0.792, 5.749], [3.688, 9.013, 11.2], [7.356, 1.754, 10.386], [1.586, 2.216, 6.512], [7.417, 5.064, 10.024], [10.228, 8.131, 10.979], [2.336, 8.826, 7.248], [8.357, 0.981, 9.362], [1.623, 3.285, 9.832], [7.77, 0.373, 6.35], [4.191, 5.452, 5.878], [4.517, 7.444, 14.559], [1.474, 7.513, 7.724], [5.47, 1.62, 12.146], [8.383, 5.905, 6.172], [7.542, 0.557, 7.946], [5.347, 9.317, 7.698], [9.937, 8.491, 5.962], [5.214, 8.133, 8.813], [2.143, 9.734, 5.887], [10.436, 3.426, 11.716], [8.765, 10.015, 9.901], [3.915, 8.487, 9.682], [9.182, 9.31, 11.288], [5.153, 6.782, 7.897], [8.458, 3.424, 8.037], [2.914, 2.376, 12.482], [2.932, 2.97, 8.952], [3.479, 0.105, 11.281], [5.375, 6.476, 6.3], [4.752, 0.194, 15.396], [8.534, 5.994, 7.797], [5.06, 8.64, 12.014], [9.028, 3.075, 6.539], [8.128, 1.616, 12.954], [9.973, 4.612, 9.569], [8.937, 9.77, 6.051], [0.98, 5.958, 11.586], [9.098, 7.178, 5.425], [3.725, 9.862, 5.446], [1.899, 6.135, 6.945], [9.927, 10.378, 12.238], [8.52, 4.809, 8.907], [6.452, 7.974, 11.495], [2.922, 4.879, 6.706], [5.168, 9.394, 6.069], [10.449, 7.977, 7.416], [9.521, 0.888, 13.446], [0.84, 8.941, 5.183], [6.442, 8.014, 9.86], [2.332, 8.232, 11.646], [1.486, 3.925, 16.093], [0.059, 3.18, 10.104], [6.382, 10.398, 5.636], [2.355, 1.893, 7.898], [1.16, 7.398, 10.867], [4.011, 2.371, 10.008], [6.986, 2.161, 11.928], [8.192, 1.866, 5.842], [3.965, 1.648, 11.497], [2.261, 3.598, 5.914], [1.558, 7.213, 9.309], [8.988, 4.465, 5.687], [10.419, 4.964, 12.299], [7.432, 5.186, 11.654], [3.89, 2.364, 24.392], [6.908, 9.185, 15.505], [2.602, 4.117, 24.762], [5.68, 7.743, 19.229], [1.225, 4.116, 23.292], [0.103, 9.366, 22.996], [7.883, 5.859, 22.802], [7.877, 9.361, 22.801], [3.449, 5.841, 16.621], [3.887, 9.364, 24.393], [3.452, 4.735, 14.014], [5.356, 5.865, 22.994], [5.041, 7.614, 24.813], [3.78, 0.793, 20.438], [2.629, 9.364, 22.81], [8.013, 2.582, 17.208], [1.875, 7.53, 21.127], [10.485, 4.137, 19.281], [1.413, 4.133, 21.156], [7.847, 7.613, 24.754], [7.07, 6.124, 19.128], [4.249, 1.131, 17.864], [1.224, 7.617, 23.294], [9.337, 7.709, 20.589], [2.596, 0.614, 24.764], [2.567, 9.417, 20.671], [0.069, 9.637, 16.584], [3.893, 5.864, 24.39], [6.651, 0.63, 21.188], [6.476, 4.116, 23.287], [2.815, 8.892, 16.129], [10.288, 7.617, 24.817], [5.043, 4.115, 24.815], [2.599, 7.617, 24.766], [4.528, 3.566, 17.486], [8.692, 6.163, 15.344], [9.136, 9.364, 24.385], [2.633, 5.868, 22.809], [0.105, 2.367, 22.996], [5.352, 9.367, 22.997], [4.43, 8.86, 20.385], [9.138, 2.366, 24.386], [5.668, 4.27, 19.27], [2.659, 4.159, 17.642], [5.039, 0.616, 24.817], [2.458, 2.296, 20.636], [7.846, 0.617, 24.75], [10.286, 0.615, 24.814], [4.953, 8.809, 16.079], [6.723, 7.585, 21.199], [7.849, 4.118, 24.763], [9.602, 5.237, 17.854], [6.469, 0.616, 23.285], [7.879, 2.373, 22.802], [8.288, 9.419, 20.794], [0.108, 5.867, 23.001], [10.29, 4.114, 24.816], [1.413, 0.575, 21.178], [1.222, 0.616, 23.292], [9.137, 5.863, 24.388], [4.48, 6.08, 19.623], [6.39, 2.208, 15.949], [6.472, 7.616, 23.284], [3.829, 3.747, 20.141], [2.743, 5.731, 20.642], [6.524, 2.17, 19.135], [1.772, 8.889, 18.78], [2.631, 2.362, 22.81], [8.204, 6.134, 20.789], [5.353, 2.367, 22.997], [8.025, 2.273, 20.629], [6.631, 4.098, 21.047], [4.407, 5.744, 15.11], [0.852, 6.913, 16.554], [1.848, 3.058, 14.012], [1.364, 8.523, 17.062], [1.561, 2.789, 18.84], [7.005, 4.234, 17.656], [8.562, 8.086, 17.224], [6.906, 3.767, 12.178], [9.172, 0.649, 20.687], [7.013, 9.363, 19.289], [10.229, 5.06, 15.831], [8.488, 9.588, 16.248], [1.721, 5.446, 18.928], [5.444, 0.312, 19.442], [9.101, 10.403, 14.681], [4.91, 9.293, 18.0], [6.062, 5.173, 15.353], [5.843, 7.199, 17.113], [9.792, 1.849, 9.549], [9.206, 4.325, 20.774], [0.298, 1.773, 13.896], [0.477, 4.733, 13.811], [9.201, 3.337, 15.914], [4.685, 1.775, 16.275], [3.281, 2.37, 15.328], [7.522, 6.076, 16.916], [8.13, 0.451, 17.305], [9.179, 2.624, 18.879]]}, "structure_after_r2SCAN": {"cell_angstrom": [10.5, 10.5, 30.0], "elements": "O O O O O O O O Si O Si O O O Si O Si O O Si O Si O O Si Si Si O O O Si O O O Si O Si O O O Si O O O O O O O O Si Si Si Si O Si O O O O Si O O Si O Si O Si O O O Si Si Hf O O Hf Hf O O O O Hf O O O O O Hf O Hf O O O O Hf O O Hf O Hf O Hf O O O O O O Hf O O O O Hf Hf Hf O Hf O O Hf O O O Hf O Hf O O O Hf Hf O O Hf O Hf O O O Hf O Hf O W O Zr W O O O O O O Zr W O Zr O O O O O O O O O W O Zr O O", "tags": "0010101011011011001010000001111001010101011010001010001011110011101010112121222212122121111211212112121222112222121121221121221221221121111212111111111111111111111111111111", "positions_angstrom": [[5.346, 7.885, 5.502], [6.791, 5.822, 5.902], [7.732, 8.604, 11.997], [0.037, 2.566, 6.718], [6.334, 6.348, 11.969], [3.437, 4.273, 8.136], [8.785, 5.467, 12.144], [1.665, 0.792, 5.749], [3.62, 8.944, 11.163], [7.206, 1.706, 10.358], [1.586, 2.216, 6.512], [7.346, 5.02, 9.962], [10.148, 8.084, 10.919], [2.336, 8.826, 7.248], [8.283, 0.959, 9.398], [1.576, 3.286, 9.776], [7.77, 0.373, 6.35], [4.191, 5.452, 5.878], [4.092, 7.153, 14.466], [1.474, 7.513, 7.724], [5.293, 1.584, 12.165], [8.383, 5.905, 6.172], [7.542, 0.557, 7.946], [5.347, 9.317, 7.698], [9.937, 8.491, 5.962], [5.214, 8.133, 8.813], [2.143, 9.734, 5.887], [10.484, 3.396, 11.765], [8.669, 9.998, 9.955], [3.882, 8.396, 9.659], [9.08, 9.218, 11.301], [5.153, 6.782, 7.897], [8.458, 3.424, 8.037], [2.652, 2.171, 12.433], [2.932, 2.97, 8.952], [3.41, 0.031, 11.16], [5.375, 6.476, 6.3], [4.122, -0.113, 15.304], [8.534, 5.994, 7.797], [4.978, 8.587, 12.009], [9.028, 3.075, 6.539], [7.907, 1.49, 12.912], [9.924, 4.595, 9.653], [8.937, 9.77, 6.051], [0.881, 5.952, 11.648], [9.098, 7.178, 5.425], [3.725, 9.862, 5.446], [1.899, 6.135, 6.945], [9.774, 10.227, 12.34], [8.52, 4.809, 8.907], [6.362, 7.904, 11.498], [2.922, 4.879, 6.706], [5.168, 9.394, 6.069], [10.449, 7.977, 7.416], [9.206, 0.699, 13.509], [0.84, 8.941, 5.183], [6.422, 8.015, 9.869], [2.26, 8.188, 11.627], [0.957, 3.563, 16.036], [0.037, 3.152, 10.136], [6.382, 10.398, 5.636], [2.355, 1.893, 7.898], [1.085, 7.356, 10.858], [3.956, 2.375, 10.044], [6.805, 2.095, 11.896], [8.192, 1.866, 5.842], [3.807, 1.572, 11.487], [2.261, 3.598, 5.914], [1.51, 7.167, 9.306], [8.988, 4.465, 5.687], [10.296, 4.955, 12.311], [7.305, 5.118, 11.59], [3.285, 1.954, 24.363], [6.374, 8.965, 15.437], [1.996, 3.707, 24.733], [5.089, 7.361, 19.157], [0.62, 3.706, 23.263], [-0.502, 8.956, 22.966], [7.277, 5.449, 22.772], [7.272, 8.951, 22.772], [2.92, 5.469, 16.511], [3.282, 8.954, 24.364], [3.008, 4.538, 13.831], [4.751, 5.455, 22.965], [4.436, 7.204, 24.784], [3.206, 0.402, 20.367], [2.024, 8.954, 22.78], [7.521, 2.214, 17.213], [1.306, 7.127, 21.098], [9.948, 3.738, 19.269], [0.819, 3.732, 21.119], [7.242, 7.203, 24.724], [6.481, 5.751, 19.065], [3.731, 0.771, 17.797], [0.619, 7.207, 23.265], [8.725, 7.274, 20.591], [1.991, 0.204, 24.735], [1.989, 9.013, 20.641], [-0.446, 9.248, 16.518], [3.288, 5.454, 24.361], [6.056, 0.214, 21.157], [5.871, 3.706, 23.258], [2.292, 8.464, 16.07], [9.682, 7.207, 24.788], [4.438, 3.705, 24.786], [1.994, 7.207, 24.736], [3.977, 3.205, 17.549], [8.136, 5.745, 15.3], [8.53, 8.954, 24.356], [2.027, 5.458, 22.78], [-0.5, 1.956, 22.967], [4.746, 8.956, 22.968], [3.851, 8.482, 20.311], [8.532, 1.955, 24.356], [5.098, 3.889, 19.249], [2.114, 3.824, 17.573], [4.434, 0.205, 24.788], [1.91, 1.905, 20.605], [7.24, 0.207, 24.721], [9.68, 0.205, 24.785], [4.432, 8.51, 16.0], [6.106, 7.176, 21.158], [7.243, 3.708, 24.734], [9.067, 4.809, 17.82], [5.863, 0.206, 23.256], [7.274, 1.963, 22.773], [7.682, 8.991, 20.773], [-0.497, 5.457, 22.972], [9.685, 3.704, 24.787], [0.85, 0.181, 21.142], [0.617, 0.206, 23.263], [8.532, 5.453, 24.359], [3.888, 5.686, 19.531], [5.904, 1.784, 15.974], [5.866, 7.206, 23.255], [3.3, 3.382, 20.261], [2.188, 5.318, 20.618], [5.991, 1.78, 19.122], [1.234, 8.484, 18.736], [2.026, 1.952, 22.781], [7.577, 5.705, 20.759], [4.748, 1.956, 22.967], [7.465, 1.853, 20.614], [6.078, 3.735, 21.023], [3.923, 5.458, 15.027], [0.296, 6.515, 16.559], [1.478, 2.887, 13.901], [0.837, 8.126, 17.015], [1.057, 2.426, 18.798], [6.485, 3.845, 17.634], [7.998, 7.735, 17.095], [6.784, 3.704, 12.122], [8.578, 0.219, 20.692], [6.436, 8.954, 19.245], [9.682, 4.66, 15.803], [7.979, 9.274, 16.183], [1.173, 5.056, 18.9], [4.877, -0.077, 19.394], [8.634, 10.215, 14.679], [4.354, 8.933, 17.924], [5.533, 4.779, 15.302], [5.289, 6.852, 17.01], [9.711, 1.84, 9.625], [8.638, 3.941, 20.736], [-0.047, 1.607, 13.974], [0.169, 4.666, 13.859], [8.679, 2.924, 15.865], [4.177, 1.439, 16.222], [2.895, 2.238, 15.255], [6.949, 5.689, 16.859], [7.643, 0.07, 17.328], [8.669, 2.198, 18.889]]}, "run_times": ["melt and quench of 2 cells with the learned potential PET-MAD, 64 runs (172 atoms): 2,809 to 6,011 s each on 4 vCPUs (AMD EPYC, Intel Xeon).", "r²SCAN relaxation, 128 runs (172 atoms): 131 to 934 s each on 16 vCPUs (AMD EPYC, Intel Xeon).", "HSE06 single point, 4 runs (172 atoms): 763 to 1,164 s each on 16 vCPUs (Intel Xeon)."]}